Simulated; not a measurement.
{"formula": "MgZrSb2", "space_group": "Imm2", "property": "relaxed structure and formation energy", "method": {"name": "r²SCAN+rVV10", "program": "dft"}, "notes": ["A learned potential took the relaxation's first steps, and DFT finished it. No distortion of lower symmetry was looked for, except any that an order of spins or orbitals brings, so the crystal may be unstable against one.", "The values with spin–orbit coupling rest on a further run, with no atom moved. All the others leave it out.", "The hull is built from a list of measured and predicted phases of these elements, in the same method. Most of those were relaxed by a learned potential and then loosely by DFT, which in a few left the potential's cell as it was.", "In our tests the cohesive energies of 22 transition metals missed by 0.4 eV per atom on average, and a compound carries its elements' errors in proportion.", "The states at the Fermi level are averaged over about 0.1 eV.", "A label such as Sb1 counts that element's sites, in the structure's order.", "Our list of phases has no other structure of this formula, so none was compared."], "values": {"formation_energy_eV_per_atom": -0.588, "energy_above_hull_meV_per_atom": 62, "cohesive_energy_eV_per_atom": 3.94, "band_gap_eV": 0.0, "states_at_fermi_level_per_eV_per_atom": 0.22, "unenhanced_sommerfeld_coefficient_mJ_per_K2_per_mol_of_atoms": 0.52, "density_g_per_cm3": 5.8, "volume_Å3_per_atom": 25.72, "magnetic_order": "none", "formation_energy_with_spin_orbit_eV_per_atom": -0.592, "band_gap_with_spin_orbit_eV": 0.0, "states_at_fermi_level_with_spin_orbit_per_eV_per_atom": 0.21, "dimensions_of_bonding": 3, "is_polar": true, "nearest_neighbours_Å": {"Mg–Sb": 2.91, "Zr–Sb": 2.91}, "neighbours": {"Mg": "6 Sb at 2.91 to 3.06 Å, 1 Mg at 3.27 Å and 1 Zr at 3.38 Å", "Zr": "6 Sb (1 at 2.91, 2 at 2.93 and 3 at 2.96 Å), 1 Mg at 3.38 Å and 1 Zr at 3.46 Å", "Sb1": "4 Zr at 2.96 Å and 2 Mg at 3.06 Å", "Sb2": "4 Mg at 2.91 Å and 2 Zr at 2.91 Å", "Sb3": "3 Zr (2 at 2.93 and 1 at 2.96 Å) and 3 Mg (2 at 2.97 and 1 at 2.99 Å)"}, "lowest_mixture_of_other_formulas": [{"formula": "Mg3Sb2", "space_group": "Ia-3", "share_of_atoms": 0.417, "formation_energy_eV_per_atom": -0.492, "structure_is_from": "the Materials Project"}, {"formula": "ZrSb", "space_group": "P2_13", "share_of_atoms": 0.292, "formation_energy_eV_per_atom": -0.836, "structure_is_from": "the Materials Project"}, {"formula": "Zr5Sb9", "space_group": "P4/n", "share_of_atoms": 0.292, "formation_energy_eV_per_atom": -0.688, "structure_is_by_analogy": true}], "energy_above_that_mixture_meV_per_atom": 62}, "structure": {"cell": {"a": 4.081, "b": 13.472, "c": 7.484}, "sites": [["Mg", "4d", 0, 0.1213, 0], ["Zr", "4d", 0, 0.3717, 0.0147], ["Sb", "2a", 0, 0, 0.3461], ["Sb", "2b", 0, 0.5, 0.3281], ["Sb", "4d", 0, 0.2544, 0.6805]], "relaxed_in": "r²SCAN+rVV10", "before_relaxation": {"source": "a calculated one from the Alexandria database", "space_group": "Imm2", "cell": {"a": 4.089, "b": 13.4, "c": 7.662}, "sites": [["Mg", "4d", 0, 0.1217, 0], ["Zr", "4d", 0, 0.3718, 0.0096], ["Sb", "2a", 0, 0, 0.3419], ["Sb", "2b", 0, 0.5, 0.321], ["Sb", "4d", 0, 0.2533, 0.6811]]}}, "notes_on_the_results": {"notes": ["The formation energy is relative to hcp Mg, ω-Zr (lower in r²SCAN+rVV10 than its usual form) and rhombohedral Sb.", "The Mg₃Sb₂ in the mixture lies 7 meV per atom below its usual form, which is in space group P-3m1 (COD 1539534).", "No moments survive from a start with parallel spins.", "Its electrons could fill whole bands, but these overlap the next by at least 0.89 eV."], "on_the_method": {"known_error": "On compounds with a large volume per atom in our tests, it missed measured formation enthalpies by 0.06 eV per atom and volumes by 1.7% on average. Its competing phases and elements may have used any of our builds. Put on one zero, their energies agreed within 0.13 meV per atom in nine of ten, but about one magnetic run in fifty ended in another state."}}, "run_times": {"relaxation_and_ground_state": ["The learned potential PET-MAD, first guess at the structure, which DFT may not use (8 atoms): 13 s on 4 vCPUs (Intel Xeon).", "r²SCAN+rVV10 single point, 3 runs (8 atoms): from 19 s (48 k-points, spin-polarised) to 22 s (192 k-points, spin-polarised, light settings) on 4 vCPUs (Intel Xeon), summing to 60 s.", "r²SCAN+rVV10 single point (8 atoms, 480 k-points): 6 s on 16 vCPUs (AMD EPYC).", "r²SCAN+rVV10 relaxation (8 atoms, 192 k-points, 5 steps): 6 s on 16 vCPUs (AMD EPYC).", "r²SCAN+rVV10 single point with band energies (8 atoms, 240 k-points, bands at 193 k-points): 11 s on 16 vCPUs (Intel Xeon).", "r²SCAN+rVV10 single point with density of states (8 atoms, 135 k-points, 1,080-point k-mesh for the density of states): 20 s on 16 vCPUs (Intel Xeon).", "r²SCAN+rVV10+SOC single point with density of states (8 atoms, 135 k-points, 1,080-point k-mesh for the density of states): 60 s on 16 vCPUs (Intel Xeon).", "Together these used 32 vCPU-minutes."]}}